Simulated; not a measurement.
{"formula": "Sc2IrAu", "space_group": "P4/mmm", "property": "relaxed structure and formation energy", "method": {"name": "r²SCAN", "program": "dft", "known_error": "On alloys and other crystals with few anions or none in our tests, it missed measured formation enthalpies by 0.05 eV per atom and volumes by 1.5% on average. Its competing phases and elements may have used any of our builds. Put on one zero, their energies agreed within 0.13 meV per atom in nine of ten, but about one magnetic run in fifty ended in another state."}, "notes": ["The values with spin–orbit coupling rest on a further run, with no atom moved. All the others leave it out.", "The hull is built from a list of measured and predicted phases of these elements, in the same method. Most of those were relaxed by a learned potential and then loosely by DFT, which in a few left the potential's cell as it was.", "In our tests the cohesive energies of 22 transition metals missed by 0.4 eV per atom on average, and a compound carries its elements' errors in proportion.", "The states at the Fermi level are averaged over about 0.1 eV.", "The formation energy is relative to hcp Sc (ferromagnetic in r²SCAN, unlike the real metal; the moments lower that metal by about 40 meV per Sc atom), fcc Ir and fcc Au."], "values": {"formation_energy_eV_per_atom": -0.979, "energy_above_hull_meV_per_atom": 15, "cohesive_energy_eV_per_atom": 5.63, "band_gap_eV": 0.0, "states_at_fermi_level_per_eV_per_atom": 0.47, "unenhanced_sommerfeld_coefficient_mJ_per_K2_per_mol_of_atoms": 1.11, "density_g_per_cm3": 11.08, "volume_Å3_per_atom": 17.95, "magnetic_order": "none", "formation_energy_with_spin_orbit_eV_per_atom": -0.987, "band_gap_with_spin_orbit_eV": 0.0, "states_at_fermi_level_with_spin_orbit_per_eV_per_atom": 0.49, "dimensions_of_bonding": 3, "is_polar": false, "nearest_neighbours_Å": {"Sc–Ir": 2.8, "Sc–Au": 2.93}, "neighbours": {"Sc": "4 Ir at 2.80 Å, 4 Au at 2.93 Å and 5 Sc (4 at 3.20 and 1 at 3.29 Å)", "Ir": "8 Sc at 2.80 Å and 4 Ir at 3.20 Å", "Au": "8 Sc at 2.93 Å and 4 Au at 3.20 Å"}, "shortest_distances_of_other_pairs_Å": {"Ir–Au": 3.5}, "lowest_mixture_of_other_formulas": [{"formula": "Sc5Ir4Au", "space_group": "P4/mmm", "share_of_atoms": 0.625, "formation_energy_eV_per_atom": -1.073, "structure_is_from": "Alexandria"}, {"formula": "ScAu", "space_group": "Cmcm", "share_of_atoms": 0.375, "formation_energy_eV_per_atom": -0.86, "structure_is_by_analogy": true}], "energy_above_that_mixture_meV_per_atom": 15}, "structure": {"cell": {"a": 3.205, "c": 6.991}, "sites": [["Sc", "2g", 0, 0, 0.2353], ["Ir", "1c", 0.5, 0.5, 0], ["Au", "1d", 0.5, 0.5, 0.5]], "relaxed_in": "r²SCAN", "before_relaxation": {"source": "a calculated one from the Alexandria database", "space_group": "Pmmm", "cell": {"a": 3.196, "b": 3.404, "c": 6.722}, "sites": [["Sc", "2q", 0, 0, 0.235], ["Ir", "1f", 0.5, 0.5, 0], ["Au", "1h", 0.5, 0.5, 0.5]]}}, "notes_on_the_results": {"notes": ["DFT reaches this structure both by itself and after a learned potential has taken the relaxation's first steps. No distortion of lower symmetry was looked for, except any that an order of spins or orbitals brings, so the crystal may be unstable against one.", "The crystal's relaxation began in space group Pmmm with 4 atoms in the primitive cell, and ended within 0.03 Å of the higher symmetry of space group P4/mmm.", "The ScAu in the mixture lies 5 meV per atom below a measured form, which is in space group Pm-3m (COD 1510291).", "Learned potentials relaxed some other structures of this formula and put them higher, and DFT didn't calculate them. The nearest is in space group Fm-3m, and is estimated to lie about 60 meV per atom higher.", "The relaxed crystal is itself among the listed phases, one from Alexandria.", "No lower state came from starting with parallel or opposed spins. The first, coarse run had moments, which died in the relaxation."]}, "run_times": {"relaxation_and_ground_state": ["The learned potential PET-MAD, first guess at the structure, which DFT may not use (4 atoms): 22 s on 4 vCPUs (AMD EPYC).", "r²SCAN single point, 12 runs: from 7 s (4 atoms, 432 k-points, light settings) to 21 s (8 atoms, 216 k-points, spin-polarised, light settings) on 4 vCPUs (AMD EPYC), summing to 2.4 min.", "r²SCAN relaxation, 3 runs (4 atoms): from 24 s (504 k-points, spin-polarised, 14 steps) to 31 s (2,940 k-points, 9 steps) on 16 vCPUs, summing to 82 s.", "r²SCAN relaxation (4 atoms, 196 k-points, 5 steps): 10 s on 4 vCPUs (AMD EPYC).", "r²SCAN single point with band energies (4 atoms, 600 k-points, bands at 506 k-points): 16 s on 4 vCPUs (AMD EPYC).", "r²SCAN single point with density of states (4 atoms, 1,944 k-points): 21 s on 4 vCPUs (AMD EPYC).", "r²SCAN+SOC single point with density of states (4 atoms, 1,944 k-points): 26 s on 16 vCPUs (AMD EPYC).", "Together these used 43 vCPU-minutes."]}}